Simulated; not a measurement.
{"formula": "Mg7In2Ga", "space_group": "P3m1", "property": "electric field gradients and quadrupole couplings", "method": {"name": "r²SCAN", "program": "dft", "known_error": "In our tests on 74 crystals, 83 quadrupole couplings of various elements lay typically 10% from the measured ones, and within 25% four times in five, though small ones can be far off."}, "notes": ["The gradients are for atoms at rest. Vzz is the tensor's principal value of largest size. A coupling is the size of eQVzz/h, for the isotope's tabulated quadrupole moment Q (Stone, IAEA, INDC(NDS)-0833, 2021). A site's number counts its element's sites in the structure's order.", "Spin–orbit coupling is left out, which can move the gradients at and beside In. In our tests it moved some heavy elements' by next to nothing, and Bi's in Bi₂Se₃ by over half."], "caution": "Some of these results are doubtful; see the notes after them.", "structure": {"cell": {"a": 4.798, "c": 11.667}, "sites": [["Mg", "1a", 0, 0, 0], ["Mg", "1a", 0, 0, 0.2536], ["Mg", "1a", 0, 0, 0.5155], ["Mg", "1b", "1/3", "2/3", 0.1442], ["Mg", "1b", "1/3", "2/3", 0.677], ["Mg", "1c", "2/3", "1/3", 0.347], ["Mg", "1c", "2/3", "1/3", 0.847], ["In", "1a", 0, 0, 0.7583], ["In", "1b", "1/3", "2/3", 0.4144], ["Ga", "1c", "2/3", "1/3", 0.0963]], "relaxed_in": "r²SCAN", "starting_structure": "a calculated one from the Alexandria database"}, "values": {"sites": {"Mg1": {"Vzz_1e21_V_per_m2": -1.07, "asymmetry": 0.0, "isotope": "25Mg", "quadrupole_coupling_size_MHz": 5.17, "highest_NQR_line_MHz": 1.55}, "Mg2": {"Vzz_1e21_V_per_m2": -0.22, "asymmetry": 0.0, "isotope": "25Mg", "quadrupole_coupling_size_MHz": 1.07, "highest_NQR_line_MHz": 0.321}, "Mg3": {"Vzz_1e21_V_per_m2": -0.97, "asymmetry": 0.0, "isotope": "25Mg", "quadrupole_coupling_size_MHz": 4.67, "highest_NQR_line_MHz": 1.4}, "Mg4": {"Vzz_1e21_V_per_m2": 0.94, "asymmetry": 0.0, "isotope": "25Mg", "quadrupole_coupling_size_MHz": 4.51, "highest_NQR_line_MHz": 1.35}, "Mg5": {"Vzz_1e21_V_per_m2": 0.45, "asymmetry": 0.0, "isotope": "25Mg", "quadrupole_coupling_size_MHz": 2.18, "highest_NQR_line_MHz": 0.653}, "Mg6": {"Vzz_1e21_V_per_m2": 0.66, "asymmetry": 0.0, "isotope": "25Mg", "quadrupole_coupling_size_MHz": 3.16, "highest_NQR_line_MHz": 0.947}, "Mg7": {"Vzz_1e21_V_per_m2": 0.22, "asymmetry": 0.0, "isotope": "25Mg", "quadrupole_coupling_size_MHz": 1.04, "highest_NQR_line_MHz": 0.312}, "In1": {"Vzz_1e21_V_per_m2": -1.49, "asymmetry": 0.0, "isotope": "115In", "quadrupole_coupling_size_MHz": 27.9, "highest_NQR_line_MHz": 4.65}, "In2": {"Vzz_1e21_V_per_m2": 1.68, "asymmetry": 0.0, "isotope": "115In", "quadrupole_coupling_size_MHz": 31.4, "highest_NQR_line_MHz": 5.23}, "Ga": {"Vzz_1e21_V_per_m2": -0.46, "asymmetry": 0.0, "Vzz_axis": "along c (towards a neighbouring Mg)", "isotope": "69Ga", "quadrupole_coupling_size_MHz": 1.91, "highest_NQR_line_MHz": 0.954}}}, "ground_state": {"method": "r²SCAN", "program": "dft", "energy_above_hull_meV_per_atom": 47, "magnetic_order": "none"}, "notes_on_the_results": {"notes": ["At Ga, a coarser mesh of k-points changes the gradient by 12%.", "By Löwdin's projections, Ga's p orbital along the axis of Vzz holds 1.32 electrons, and the two across it 1.30 each on average. These counts move charge from anions to cations, so they compare only between sites with like neighbours, and to about 0.03 electron. In our tests an imbalance of under 0.2 electron followed the gradient poorly.", "At Mg1, Mg2, Mg3, Mg4, Mg5, Mg6, Mg7, In1 and In2, a coarser mesh of k-points may change the gradient by up to a quarter, or by 0.04 × 10²¹ V/m² where it is small."]}, "run_times": {"this_property": ["r²SCAN single point with electric field gradients, 2 runs (10 atoms): 15 s (882 k-points) and 21 s (2,023 k-points) on 16 vCPUs (AMD EPYC).", "r²SCAN single point (10 atoms, 540 k-points): 33 s on 4 vCPUs (AMD EPYC).", "Together these used 12 vCPU-minutes."]}}